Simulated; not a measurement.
{"material": "amorphous SiO₂/largely crystalline HfO₂ with an oxide layer of 75% La and 25% B", "family": "dipole layers between amorphous silica and largely crystalline hafnia", "design": {"dopant": "B", "codopant": "La", "share": 75}, "added_cations_1e14_per_cm2": {"B": 1.81, "La": 5.44}, "method": "Learned potentials made this structure. NEP89 quenched the two films, and PET-MAD relaxed them, and then, with every mass set to 25 u, melted the middle of the stack at 5000 K, held it at 3200 K for 4.5 ps, cooled it to 1400 K in 9 ps and then to 100 K, and relaxed it. r²SCAN at 500 eV (PAW, Γ point, dipole correction) then relaxed it for up to 12 steps, towards 0.12 eV/Å. Atoms tagged 0 stayed where the potentials put them, and those tagged 2 moved as one body. The undoped stacks' and crystalline oxides' values were calculated beforehand in the DFT code, with the same PAW files. A threshold shift is the vacuum step of a blank, which is the same stack with a layer of HfO₂, less this stack's.", "check_against_measurements": "This method missed its check: for six elements, differences between mean shifts were 0.32 V off, where 0.25 was allowed and predicting no change gives 0.44. That supports a large change's direction, and not its size. The other quantities are unchecked.", "limits": "There is no silicon channel, gate metal or fixed charge, and the layer was put at the interface by hand. The potentials have no explicit long-range electrostatics. PET-MAD's energies favour large dipoles more than r²SCAN's do, so it probably exaggerates differences between layers. The slab's free faces can set its gap. The melt's height is fixed by an assumed volume for each oxide, which the added thickness mostly repeats.", "note": "This is one small glass. Its step scatters from glass to glass by 0.6 to 1.2 V, depending on the layer, so only the mean of many is a prediction. A state's shares are as the DFT code divides it among the atoms, and another division would give other shares.", "zero_of_the_shifts": "The blank only adds HfO₂ to HfO₂, which should shift nothing, yet its vacuum step lies 0.26 ± 0.05 V from that of the stack with no layer, for an unknown cause. So the zero of these shifts is unsure by about that much, and those from the blank were mostly more negative than the measured ones.", "threshold_shift_of_all_cells_V": {"mean": -0.609, "standard_error": 0.068, "cells": 127, "mean_from_the_stack_with_no_layer": -0.345}, "r2SCAN": {"vacuum_step_hafnia_less_silica_eV": 1.377, "slab_gap_eV": 2.882, "highest_filled_state_shares": {"O": 0.95, "Si": 0.0, "Hf": 0.05, "La": 0.0, "B": 0.0}, "lowest_empty_state_shares": {"O": 0.7, "Si": 0.27, "Hf": 0.0, "La": 0.03, "B": 0.0}, "threshold_shift_V": -2.728, "largest_force_left_eV_per_angstrom": 0.078, "dopants": {"B": {"effective_coordination_number": 2.96, "oxygen_bond_angstrom": 1.377, "share_of_its_oxygens_on_Si": 0.17, "share_of_its_oxygens_on_Hf": 0.33}, "La": {"effective_coordination_number": 5.06, "oxygen_bond_angstrom": 2.392, "share_of_its_oxygens_on_Si": 0.21, "share_of_its_oxygens_on_Hf": 0.67}}, "Si_O_Si_bridges": 44, "oxygens_on_one_Si": 7, "O_O_bonds": 0}, "structure_from_the_learned_potentials": {"cell_angstrom": [10.5, 10.5, 29.0], "elements": "O O O O Si O O Si O Si O Si O O O O O Si Si O O Si Si Si O Si O O O Si O O O Si Si O O O Si O Si O O Si O Si O O Si O O O O O Si O O O O O O Si O Si Si O O O Si O O Si O O Hf O O O O O Hf O Hf Hf O O O Hf Hf O Hf Hf O O Hf Hf O O O O O O O O O Hf O O Hf Hf O O O O O O O Hf O O O Hf Hf Hf O Hf Hf O O O Hf O O O Hf O O O Hf O Hf O Hf O O O O O O O La La O O La O O O La La B O La B", "tags": "11101010110011101010101001111111010100000111000000000001100111001111000111221212221211212222211111112212122121221211212111211122221221122111212211111111111111111111", "positions_angstrom": [[3.963, 4.73, 11.608], [7.685, 8.122, 9.685], [1.482, 1.743, 12.409], [5.884, 2.443, 5.435], [3.39, 5.235, 13.053], [0.564, 1.267, 5.35], [6.399, 1.909, 11.872], [8.22, 1.629, 8.235], [9.03, 6.011, 9.147], [4.722, 4.953, 10.203], [4.979, 0.571, 7.2], [3.121, 4.092, 7.617], [6.615, 9.763, 11.499], [0.374, 7.923, 9.889], [0.313, 8.018, 12.502], [8.508, 2.124, 5.195], [9.197, 9.564, 11.169], [9.2, 8.319, 5.812], [1.682, 7.63, 8.779], [8.0, 7.351, 5.206], [5.502, 0.856, 9.781], [5.835, 0.018, 8.453], [7.778, 8.692, 11.234], [1.862, 1.843, 8.712], [3.276, 1.653, 5.566], [4.517, 7.682, 9.016], [8.116, 2.19, 9.782], [3.577, 4.748, 9.051], [10.223, 5.722, 13.818], [0.622, 6.438, 12.713], [0.155, 5.631, 11.288], [1.215, 6.045, 8.788], [7.012, 6.582, 7.483], [10.459, 6.188, 9.816], [3.934, 6.487, 6.104], [3.004, 8.036, 9.58], [9.583, 1.3, 7.432], [5.411, 6.386, 5.41], [4.66, 1.943, 6.384], [0.157, 7.94, 5.163], [6.974, 6.236, 5.882], [1.359, 10.033, 11.022], [2.907, 1.553, 9.952], [7.206, 3.021, 10.875], [1.915, 0.639, 7.62], [9.534, 1.0, 5.828], [1.792, 3.168, 7.749], [2.84, 7.321, 5.245], [8.152, 7.243, 8.443], [7.395, 0.229, 8.047], [2.162, 9.77, 5.359], [4.149, 7.168, 7.546], [7.429, 4.682, 5.563], [3.195, 5.057, 6.33], [1.643, 8.293, 5.742], [4.288, 0.332, 12.22], [5.163, 6.538, 9.963], [9.048, 9.944, 5.561], [7.467, 2.858, 7.477], [7.829, 7.554, 12.334], [6.076, 4.017, 10.203], [5.594, 0.518, 11.371], [4.41, 3.12, 7.474], [1.981, 0.748, 5.975], [1.624, 1.157, 10.959], [0.59, 1.756, 9.773], [5.405, 8.993, 8.792], [2.453, 4.063, 13.771], [7.337, 3.072, 5.869], [9.196, 7.953, 7.415], [1.437, 8.235, 7.339], [0.184, 8.997, 11.244], [7.45, 3.401, 20.204], [4.042, 0.681, 19.992], [2.253, 0.544, 23.409], [0.5, 6.942, 23.834], [4.005, 5.909, 19.885], [2.256, 9.79, 21.825], [2.559, 3.506, 18.1], [5.754, 9.798, 21.822], [9.252, 0.545, 23.407], [5.753, 7.271, 22.022], [7.444, 2.156, 18.587], [5.753, 0.547, 23.406], [0.47, 8.663, 20.204], [9.37, 6.152, 18.107], [5.753, 2.021, 22.016], [7.113, 2.613, 13.908], [7.504, 8.384, 22.305], [7.504, 4.502, 23.779], [5.753, 5.797, 23.41], [0.504, 3.13, 22.307], [4.004, 4.501, 23.782], [7.522, 5.89, 19.843], [7.592, 7.318, 18.344], [2.235, 4.743, 19.683], [0.435, 0.608, 19.547], [6.889, 4.32, 14.888], [3.691, 2.906, 15.465], [5.74, 6.154, 18.062], [0.503, 4.5, 23.779], [9.254, 7.266, 22.013], [0.5, 5.946, 20.053], [7.506, 6.944, 23.832], [7.501, 8.618, 20.106], [7.504, 3.134, 22.305], [2.253, 7.263, 22.019], [1.282, 2.711, 15.302], [4.002, 8.382, 22.309], [9.294, 4.741, 19.665], [7.503, 9.752, 23.78], [0.502, 9.75, 23.776], [9.007, 3.415, 18.14], [2.253, 2.013, 22.018], [6.076, 1.211, 14.797], [4.066, 8.649, 20.108], [4.001, 6.943, 23.837], [5.755, 4.828, 19.713], [9.254, 2.016, 22.018], [8.722, 0.76, 17.802], [5.873, 8.744, 18.119], [0.507, 7.362, 18.639], [4.003, 3.133, 22.307], [3.91, 7.398, 18.435], [2.194, 8.653, 18.271], [2.231, 10.109, 19.632], [2.253, 5.793, 23.411], [5.752, 4.549, 21.824], [4.002, 1.693, 23.833], [4.004, 9.751, 23.782], [4.032, 2.108, 18.545], [7.502, 1.694, 23.831], [9.251, 9.794, 21.822], [5.087, 9.154, 15.24], [5.762, 10.003, 19.719], [9.254, 4.543, 21.821], [0.503, 1.691, 23.837], [2.546, 0.863, 17.962], [9.202, 10.051, 19.634], [2.18, 6.181, 18.167], [9.253, 5.796, 23.405], [0.525, 3.438, 20.047], [0.504, 8.379, 22.304], [2.255, 4.542, 21.826], [5.78, 0.914, 18.016], [7.471, 0.704, 20.026], [4.572, 5.708, 13.98], [8.064, 3.651, 12.097], [4.006, 7.308, 16.349], [9.294, 8.648, 18.192], [6.946, 9.97, 16.268], [4.897, 4.954, 16.137], [2.222, 6.338, 12.746], [2.776, 9.035, 15.124], [7.866, 6.408, 14.321], [8.872, 2.066, 14.381], [5.728, 3.462, 18.12], [7.578, 7.569, 16.196], [3.726, 0.473, 14.436], [10.47, 3.22, 13.332], [2.485, 3.227, 14.935], [4.044, 3.371, 20.187], [0.524, 2.158, 17.745], [3.909, 8.444, 15.558]]}, "structure_after_r2SCAN": {"cell_angstrom": [10.5, 10.5, 29.0], "elements": "O O O O Si O O Si O Si O Si O O O O O Si Si O O Si Si Si O Si O O O Si O O O Si Si O O O Si O Si O O Si O Si O O Si O O O O O Si O O O O O O Si O Si Si O O O Si O O Si O O Hf O O O O O Hf O Hf Hf O O O Hf Hf O Hf Hf O O Hf Hf O O O O O O O O O Hf O O Hf Hf O O O O O O O Hf O O O Hf Hf Hf O Hf Hf O O O Hf O O O Hf O O O Hf O Hf O Hf O O O O O O O La La O O La O O O La La B O La B", "tags": "11101010110011101010101001111111010100000111000000000001100111001111000111221212221211212222211111112212122121221211212111211122221221122111212211111111111111111111", "positions_angstrom": [[4.021, 4.672, 11.545], [7.706, 8.212, 9.62], [1.739, 1.828, 12.39], [5.884, 2.443, 5.435], [3.608, 5.412, 12.948], [0.564, 1.267, 5.35], [6.433, 2.005, 11.782], [8.22, 1.629, 8.235], [9.03, 6.041, 9.178], [4.761, 4.96, 10.149], [4.979, 0.571, 7.2], [3.121, 4.092, 7.617], [6.691, 9.865, 11.466], [0.394, 7.969, 9.875], [0.39, 8.086, 12.477], [8.508, 2.124, 5.195], [9.275, 9.662, 11.102], [9.2, 8.319, 5.812], [1.687, 7.641, 8.781], [8.0, 7.351, 5.206], [5.544, 0.907, 9.739], [5.835, 0.018, 8.453], [7.849, 8.793, 11.167], [1.862, 1.843, 8.712], [3.276, 1.653, 5.566], [4.515, 7.692, 9.016], [8.178, 2.218, 9.754], [3.587, 4.778, 9.019], [10.439, 5.774, 13.811], [0.778, 6.527, 12.694], [0.228, 5.692, 11.293], [1.204, 6.066, 8.778], [7.012, 6.582, 7.483], [10.468, 6.23, 9.832], [3.934, 6.487, 6.104], [3.008, 8.05, 9.572], [9.583, 1.3, 7.432], [5.411, 6.386, 5.41], [4.66, 1.943, 6.384], [0.157, 7.94, 5.163], [6.974, 6.236, 5.882], [1.454, 10.074, 11.026], [2.998, 1.572, 9.858], [7.249, 3.096, 10.795], [1.915, 0.639, 7.62], [9.534, 1.0, 5.828], [1.792, 3.168, 7.749], [2.84, 7.321, 5.245], [8.152, 7.243, 8.443], [7.395, 0.229, 8.047], [2.162, 9.77, 5.359], [4.149, 7.168, 7.546], [7.429, 4.682, 5.563], [3.195, 5.057, 6.33], [1.643, 8.293, 5.742], [4.276, 0.409, 12.084], [5.181, 6.55, 9.938], [9.048, 9.944, 5.561], [7.467, 2.858, 7.477], [7.955, 7.628, 12.214], [6.128, 4.059, 10.066], [5.634, 0.597, 11.336], [4.41, 3.12, 7.474], [1.981, 0.748, 5.975], [1.812, 1.176, 10.966], [0.669, 1.77, 9.841], [5.393, 9.002, 8.775], [2.82, 4.329, 13.928], [7.337, 3.072, 5.869], [9.196, 7.953, 7.415], [1.437, 8.235, 7.339], [0.248, 9.068, 11.23], [7.268, 3.56, 19.801], [3.857, 0.877, 19.529], [2.068, 0.711, 23.004], [0.316, 7.11, 23.429], [3.805, 6.086, 19.516], [2.072, 9.958, 21.42], [2.309, 3.672, 17.733], [5.569, 9.965, 21.417], [9.067, 0.712, 23.002], [5.568, 7.438, 21.618], [7.256, 2.323, 18.194], [5.568, 0.715, 23.001], [0.269, 8.825, 19.782], [9.172, 6.31, 17.72], [5.568, 2.188, 21.611], [7.236, 2.674, 13.762], [7.319, 8.552, 21.9], [7.319, 4.669, 23.374], [5.568, 5.964, 23.006], [0.32, 3.297, 21.902], [3.82, 4.668, 23.377], [7.343, 6.045, 19.499], [7.407, 7.465, 18.054], [2.039, 4.911, 19.301], [0.263, 0.761, 19.158], [6.919, 4.341, 14.725], [3.785, 2.919, 15.597], [5.556, 6.336, 17.747], [0.318, 4.667, 23.374], [9.069, 7.433, 21.608], [0.301, 6.111, 19.656], [7.321, 7.112, 23.428], [7.342, 8.783, 19.724], [7.319, 3.302, 21.9], [2.068, 7.43, 21.614], [1.436, 2.795, 15.07], [3.817, 8.55, 21.904], [9.107, 4.892, 19.276], [7.319, 9.919, 23.376], [0.317, 9.917, 23.371], [8.8, 3.592, 17.72], [2.068, 2.18, 21.613], [6.132, 1.271, 14.496], [3.864, 8.839, 19.7], [3.816, 7.11, 23.432], [5.557, 4.974, 19.36], [9.07, 2.183, 21.613], [8.545, 0.915, 17.422], [5.722, 8.902, 17.765], [0.314, 7.517, 18.244], [3.818, 3.301, 21.902], [3.701, 7.553, 18.083], [2.01, 8.818, 17.854], [2.069, 10.275, 19.217], [2.068, 5.961, 23.006], [5.568, 4.716, 21.419], [3.818, 1.86, 23.428], [3.82, 9.919, 23.378], [3.829, 2.304, 18.046], [7.317, 1.862, 23.426], [9.066, 9.961, 21.418], [4.882, 9.32, 15.049], [5.562, 10.206, 19.329], [9.069, 4.71, 21.416], [0.318, 1.858, 23.432], [2.369, 0.997, 17.505], [9.02, 10.205, 19.246], [1.987, 6.348, 17.794], [9.068, 5.963, 23.0], [0.316, 3.598, 19.64], [0.319, 8.547, 21.9], [2.071, 4.709, 21.421], [5.621, 1.08, 17.594], [7.288, 0.868, 19.631], [4.887, 6.021, 13.628], [8.118, 3.765, 11.972], [3.799, 7.382, 15.973], [9.069, 8.819, 17.76], [6.879, 10.045, 15.997], [4.937, 5.169, 15.852], [2.374, 6.424, 12.582], [2.62, 9.067, 14.646], [7.953, 6.393, 14.17], [9.04, 2.179, 14.195], [5.576, 3.657, 17.733], [7.346, 7.592, 15.848], [3.588, 0.589, 14.312], [10.634, 3.328, 13.214], [2.669, 3.342, 14.952], [3.872, 3.541, 19.752], [0.31, 2.302, 17.425], [3.732, 8.524, 15.201]]}, "run_times": ["melt and quench of 2 cells with the learned potential PET-MAD, 64 runs (164 atoms): 2,073 to 5,187 s each on 4 vCPUs (AMD EPYC, Intel Xeon).", "r²SCAN relaxation, 127 runs (164 atoms): 141 to 1,256 s each on 16 vCPUs (AMD EPYC, Intel Xeon).", "HSE06 single point, 4 runs (164 atoms): 614 to 1,033 s each on 16 vCPUs (Intel Xeon)."]}